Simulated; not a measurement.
{"formula": "Ba2Ag2In", "space_group": "C2/m", "property": "orbital make-up of the electronic states", "method": {"name": "r²SCAN, with Löwdin's projections of the states", "program": "our DFT code", "known_error": "In our tests on 61 crystals, our DFT code and VASP agreed within 0.05 eV on a centre and 1 point on a share nine times in ten, but another choice of orbitals often changes a share by 10 to 60% of itself, and typically moves a centre by 0.1 eV, or by 0.3 for an early metal's d and 0.7 for a metal's p."}, "notes": ["Our DFT code projects the states on free atoms' orbitals, made orthogonal by Löwdin's method, and our own script averages over energy, so counts and shares are approximate.", "A shell's centre is the mean energy of the middle 80% of its filled states, over all its element's atoms, and its marks are the means around their 10% and 90% points. Its count includes its share of the bonds, so a formally empty shell has one too.", "Energies are from the Fermi level, and states are counted down to −12 eV, or −17 for Ba 5p, In 5s and In 5p. A shell may have gaps between its marks, so its centre is a mean and needn't be a level. Weight in a distant band can pull a mark far out, and the centre too.", "Densities of states are of both spins, and are converged to about 5%, except beside narrow peaks and in dips. Those at the Fermi level are averaged over about 0.1 eV, so beside a steep edge they take in its tail.", "The rest of the states lies in shells that aren't named, such as most elements' outer s, or in no orbital, as between the atoms. Most metals' empty p shells aren't projected on, so their neighbours' counts and shares take in part of that weight.", "The empty d shell of Ba is projected on for the shares, and not for the counts.", "The d shell of Ba is wide enough to take in part of the neighbours' states, so its weight at the Fermi level can be too high.", "These states are calculated without spin–orbit coupling, which would split Ba 5p and In 5p."], "structure": {"cell": {"a": 13.107, "b": 4.824, "c": 11.887, "beta": 118.43}, "sites": [["Ba", "4i", -0.0022, 0, 0.3269], ["Ba", "4i", 0.1893, 0, 0.1269], ["Ag", "4i", 0.3717, 0, 0.4493], ["Ag", "4i", 0.49, 0, 0.1134], ["In", "4i", 0.2681, 0, 0.6167]], "relaxed_in": "r²SCAN", "starting_structure": "a calculated one from the Alexandria database"}, "values": {"filled_shells": {"Ba 5p": {"electrons_per_atom": 6.0, "centre_eV": -14.35, "lower_mark_eV": -14.7, "upper_mark_eV": -14.0}, "Ag 4d": {"electrons_per_atom": 9.9, "centre_eV": -4.91, "lower_mark_eV": -5.4, "upper_mark_eV": -4.4}, "In 5s": {"electrons_per_atom": 1.6, "centre_eV": -5.17, "lower_mark_eV": -7.0, "upper_mark_eV": -1.7}, "In 5p": {"electrons_per_atom": 2.8, "centre_eV": -1.8, "lower_mark_eV": -6.0, "upper_mark_eV": -0.2}}, "states_at_the_fermi_level_per_eV_per_atom": 0.53, "mean_states_per_eV_per_atom_in_ranges_from_the_fermi_level": {"−1.5 to 0 eV": 0.48, "−0.3 to 0 eV": 0.55, "0 to 0.3 eV": 0.62, "0 to 1.5 eV": 0.87}, "shares_at_the_fermi_level_percent": {"Ba 5d": 49, "In 5p": 24, "Ag 4d": 3, "In 5s": 2, "the rest": 24}, "states_at_the_fermi_level_per_eV_per_atom_of_its_element": {"Ba 5d": 0.64, "Ag 4d": 0.034, "In 5s": 0.04, "In 5p": 0.62}}, "ground_state": {"method": "r²SCAN", "program": "our DFT code", "energy_above_hull_meV_per_atom": 64, "magnetic_order": "none"}, "notes_on_the_results": {"notes": ["Within 1.5 eV of the Fermi level the density of states, per eV and atom and averaged over about 0.1 eV, is highest (1.24) at +0.95 eV. Within 1.5 eV of the Fermi level it is lowest (0.32) at −1.25 eV.", "The remaining notes are on the crystal's structure and ground state.", "Another structure of this formula, one from Alexandria in space group Immm, lies 35 meV per atom below the crystal."]}, "run_times": {"this_property": ["Our DFT code, r²SCAN single point with density of states, 2 runs (10 atoms, 8×8×8 k-mesh, 15×15×15 k-mesh for the density of states): 3.6 to 5.6 min each on 16 vCPUs (Intel Xeon).", "Of these, the runs added for the analysis of the shells (methods run: r²SCAN) used 57 vCPU-minutes.", "Of these, the runs added for the analysis of the Fermi level (methods run: r²SCAN) used 89 vCPU-minutes.", "A calculation may also rest on runs that weren't added for it."]}}